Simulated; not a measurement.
{"formula": "Y3ScO6", "space_group": "Ia-3", "property": "large polarons", "method": {"name": "r²SCAN, by Fröhlich's model and Feynman's solution of it, from the band masses, the Born charges and the vibrations at Γ", "program": "dft", "known_error": "In our tests on six simple semiconductors and halides, the electrons' coupling lay within 20% of the value that follows from measurements in five (listed by Devreese, arXiv:cond-mat/0004497) and was half of it in CuCl (whose measured phonon we took from memory), and holes, edges of d or f bands and compounds of Pb, Bi or Po weren't tested."}, "notes": ["Masses are in electron masses, at the polar phonons' energy from each band edge, and α is the Fröhlich coupling. The model leaves out short-range forces, which can trap a carrier whatever its α.", "Here k is in the reciprocal vectors of the cell that is given.", "The remaining notes are on the crystal's structure and ground state.", "The gap in r²SCAN is typically 20 to 30% too narrow, by our tests."], "caution": "Some of these results are doubtful; see the notes after them.", "values": {"electron_frohlich_coupling": 2.15, "electron_polaron_binding_meV": 166, "electron_polaron_mass_m_e": 1.1, "hole_frohlich_coupling": 7.06, "hole_polaron_binding_meV": null, "hole_polaron_mass_m_e": null, "mean_longitudinal_polar_phonon_meV": 75}, "structure": {"cell": {"a": 10.421}, "sites": [["Y", "24d", 0.2856, 0, 0.25], ["Sc", "8a", 0, 0, 0], ["O", "48e", 0.0921, 0.1357, 0.6277]], "relaxed_in": "r²SCAN", "starting_structure": "an ordered model of a disordered alloy, made by putting other elements into a structure from the Materials Project or the Crystallography Open Database and relaxing it with the learned potential PET-OMat"}, "ground_state": {"method": "r²SCAN", "program": "dft", "energy_above_hull_meV_per_atom": 29, "magnetic_order": "none"}, "notes_on_the_results": {"notes": ["ε∞ is 3.89 and ε₀ is 14.5, and 1/ε∞ − 1/ε₀, as a mean over directions, is 0.188. The longitudinal polar modes that screen most lie at about 74 meV.", "Electrons, at Γ: the conductivity mass is 0.75, and α uses ⟨√m⟩² = 0.71. Summed over the polar modes, α is 2.15, and with a mean phonon of 75 meV the length √(ħ/2mω) is 8.4 Å. The polaron is bound by 166 meV, and its mass is 1.1.", "Holes, at a point near k = (0.27, 0, 0): the conductivity mass is 6.0, and α uses ⟨√m⟩² = 7.7, over 2 bands. Summed over the polar modes, α is 7.06, and with a mean phonon of 75 meV the length √(ħ/2mω) is 2.6 Å. The polaron is bound by 614 meV, and its mass is 97. The bands' mixing, which is left out, would make the polaron heavier. By direction and band, the masses run from about 2.8 to 17 or more, so one mass stands for them only roughly. The polaron's binding and mass count as no value, since so strongly coupled a carrier may well trap itself and hop, which a large polaron's model doesn't describe.", "Each band within 0.12 eV of an edge is calculated out to 0.4 Å⁻¹ from it, and interpolated smoothly between the calculated directions. The conductivity mass is from the carriers' mean squared speed in those bands, by Boltzmann's weights. Their kT is set to two fifths of the phonons' energy, so that a parabolic band's current would be carried at that energy.", "For the coupling and the range of masses, a band is taken as a parabola in each direction, which understates α and the polaron's mass where it flattens further out. Where it doesn't reach the phonons' energy, the parabola is fitted where it comes nearest to that, and is rough. In the coupling, a split-off band counts by its Boltzmann factor at 300 K, or is left out if it's over 0.04 eV away and flat in some direction. A polaron's mass is the conductivity mass times the factor that Feynman's whole solution gives for the ellipsoid that best fits its band.", "The remaining notes are on the crystal's structure and ground state.", "The crystal lies 29 meV per atom above another structure of this formula, one built by analogy with a form of Ho₃ScO₆, in space group R-3."]}, "run_times": {"this_property": ["r²SCAN DFPT Γ-point phonons, permittivity and Born charges with their ground state (40 atoms, 3×3×3 k-mesh, 3×3×3 k-mesh for the density and further k-points of its own for the field's response): 97 s on 16 vCPUs (AMD EPYC).", "r²SCAN single point with band energies, 2 runs (40 atoms, 3×3×3 k-mesh): 23 s (bands at 56 k-points) and 34 s (bands at 99 k-points) on 16 vCPUs (AMD EPYC).", "r²SCAN single point with band energies (40 atoms, 3×3×3 k-mesh, bands at 1 k-point): 12 s on 4 vCPUs (AMD EPYC).", "Together these used 42 vCPU-minutes."]}}